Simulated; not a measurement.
{"series": "Mo adatoms on W(110), with a solute in a quarter of its top layer", "what_changes": "the solute", "about": "These values are gathered from the members' own records, and the series may have further members that aren't given here. A pair of members is compared in the methods that have both. The methods disagree on it if two put it in opposite orders, each by more than any stated margin, and it's otherwise too close to tell if one is within that margin. Signs are counted likewise. A percentage is null where the mean size is within the margin. Agreement between methods doesn't show that they're right.", "quantities": [{"quantity": "barrier for hopping, in the easiest direction, in eV", "methods_and_checks": [{"for": ["none"], "about": "Plane-wave PAW in the DFT code. Sites and paths were searched on a learned potential that was corrected to each member's first method, and were converged in every semilocal one, while any hybrid's values are single points. A barrier for hopping is the highest saddle on the lowest route that was found from the adatom's lowest site to a copy of it, less that site's energy. On flat faces, mostly of metals, r²SCAN+rVV10's barriers have a median error of 26% against 87 measurements, which misses our mark of 20%."}, {"for": ["Mg", "Al", "Si", "Ti", "Cr", "Mn", "Co", "Ni", "Cu", "Zn", "Ga", "Ge", "Zr", "Mo", "Ru", "Pd", "Ag", "In", "Sn", "Ta", "Ir", "Pt", "Au", "Pb"], "about": "Plane-wave PAW in the DFT code. Sites and paths were searched on a learned potential that was corrected to each member's first method, and were converged in every semilocal one, while any hybrid's values are single points. A barrier for hopping is the highest saddle on the lowest route that was found from the adatom's lowest site to a copy of it, less that site's energy. On flat faces, mostly of metals, r²SCAN+rVV10's barriers have a median error of 26% against 87 measurements, which misses our mark of 20%. No strained, capped, alloyed or partly covered metal was among them."}], "members": [{"member": "none", "r²SCAN+rVV10": 0.815, "PBEsol": 0.813, "RPBE": 0.777}, {"member": "Mg", "r²SCAN+rVV10": 2.136, "PBEsol": 2.367, "RPBE": 2.139}, {"member": "Al", "r²SCAN+rVV10": 1.507, "PBEsol": 1.606, "RPBE": 1.502}, {"member": "Si", "r²SCAN+rVV10": 1.218, "PBEsol": 1.192, "RPBE": 1.12}, {"member": "Ti", "r²SCAN+rVV10": 1.399, "PBEsol": 1.372, "RPBE": 1.354}, {"member": "Cr", "note": "Its own record lists a doubt.", "PBEsol": 1.372, "r²SCAN+rVV10": 1.18, "RPBE": 1.203}, {"member": "Mn", "PBEsol": 1.377, "r²SCAN+rVV10": 0.813, "RPBE": 1.009}, {"member": "Co", "PBEsol": 1.392, "r²SCAN+rVV10": 1.037, "RPBE": 1.11}, {"member": "Ni", "r²SCAN+rVV10": 1.276, "PBEsol": 1.27, "RPBE": 1.083}, {"member": "Cu", "r²SCAN+rVV10": 0.968, "PBEsol": 1.02, "RPBE": 1.106}, {"member": "Zn", "r²SCAN+rVV10": 1.589, "PBEsol": 1.636, "RPBE": 1.689}, {"member": "Ga", "r²SCAN+rVV10": 1.457, "PBEsol": 1.453, "RPBE": 1.45}, {"member": "Ge", "note": "Its own record lists a doubt, and the adatom is only metastable on the surface. A rearranged structure has an adsorption energy of -6.53 eV in r²SCAN+rVV10.", "r²SCAN+rVV10": 0.885, "PBEsol": 0.895, "RPBE": 0.871}, {"member": "Zr", "r²SCAN+rVV10": 2.128, "PBEsol": 2.16, "RPBE": 2.055}, {"member": "Mo", "r²SCAN+rVV10": 0.817, "PBEsol": 0.806, "RPBE": 0.767}, {"member": "Ru", "r²SCAN+rVV10": 1.019, "PBEsol": 1.064, "RPBE": 0.958}, {"member": "Pd", "r²SCAN+rVV10": 1.295, "PBEsol": 1.317, "RPBE": 1.344}, {"member": "Ag", "r²SCAN+rVV10": 1.798, "PBEsol": 2.022, "RPBE": 1.897}, {"member": "In", "r²SCAN+rVV10": 2.006, "PBEsol": 2.253, "RPBE": 2.052}, {"member": "Sn", "r²SCAN+rVV10": 1.822, "PBEsol": 1.905, "RPBE": 1.768}, {"member": "Ta", "r²SCAN+rVV10": 1.394, "PBEsol": 1.375, "RPBE": 1.326}, {"member": "Ir", "r²SCAN+rVV10": 1.275, "PBEsol": 1.29, "RPBE": 1.169}, {"member": "Pt", "r²SCAN+rVV10": 1.172, "PBEsol": 1.239, "RPBE": 1.178}, {"member": "Au", "r²SCAN+rVV10": 1.634, "PBEsol": 1.611, "RPBE": 1.734}, {"member": "Pb", "note": "Its own record lists a doubt, and the adatom is only metastable on the surface. A rearranged structure has an adsorption energy of -7.07 eV in r²SCAN+rVV10.", "r²SCAN+rVV10": 1.779, "PBEsol": 1.822, "RPBE": 1.688}], "agreement": {"margin": 0.02, "all methods": {"on_each_member's_sign": {"agree": 25, "disagree": 0}, "on_each_pair's_order": {"agree": 247, "disagree": 26, "too_close_to_tell": 27}}, "PBEsol against r²SCAN+rVV10": {"on_each_member's_sign": {"agree": 25, "disagree": 0}, "on_each_pair's_order": {"agree": 258, "disagree": 21, "too_close_to_tell": 21}, "mean_difference": 0.0884, "mean_absolute_difference_as_percent_of_the_mean_size": 7.1, "mean_absolute_difference_in_changes_between_members_as_percent_of_their_mean_size": 29.6}, "RPBE against r²SCAN+rVV10": {"on_each_member's_sign": {"agree": 25, "disagree": 0}, "on_each_pair's_order": {"agree": 268, "disagree": 13, "too_close_to_tell": 19}, "mean_difference": -0.0028, "mean_absolute_difference_as_percent_of_the_mean_size": 5.0, "mean_absolute_difference_in_changes_between_members_as_percent_of_their_mean_size": 21.4}}}, {"quantity": "adsorption energy, in eV", "methods_and_checks": ["Plane-wave PAW in the DFT code. Sites and paths were searched on a learned potential that was corrected to each member's first method, and were converged in every semilocal one, while any hybrid's values are single points. An adsorption energy is from the clean slab and the free atom, and is negative where the atom binds. Against 26 measured adsorption energies of metal atoms, nearly all on metals, r²SCAN+rVV10's median error is 26% (0.53 eV; always guessing the measured median gives 15%), and it binds too strongly in 21. That misses our mark of 10%."], "members": [{"member": "none", "r²SCAN+rVV10": -5.324, "PBEsol": -6.302, "RPBE": -5.134}, {"member": "Mg", "r²SCAN+rVV10": -5.39, "PBEsol": -6.407, "RPBE": -5.232}, {"member": "Al", "r²SCAN+rVV10": -4.892, "PBEsol": -5.961, "RPBE": -4.763}, {"member": "Si", "r²SCAN+rVV10": -4.839, "PBEsol": -5.905, "RPBE": -4.706}, {"member": "Ti", "r²SCAN+rVV10": -5.251, "PBEsol": -6.226, "RPBE": -5.077}, {"member": "Cr", "note": "Its own record lists a doubt.", "PBEsol": -6.654, "r²SCAN+rVV10": -5.435, "RPBE": -5.334}, {"member": "Mn", "PBEsol": -6.57, "r²SCAN+rVV10": -5.082, "RPBE": -5.12}, {"member": "Co", "PBEsol": -6.514, "r²SCAN+rVV10": -5.303, "RPBE": -5.147}, {"member": "Ni", "r²SCAN+rVV10": -5.412, "PBEsol": -6.418, "RPBE": -5.102}, {"member": "Cu", "r²SCAN+rVV10": -5.142, "PBEsol": -6.172, "RPBE": -4.993}, {"member": "Zn", "r²SCAN+rVV10": -5.139, "PBEsol": -6.181, "RPBE": -4.992}, {"member": "Ga", "r²SCAN+rVV10": -4.715, "PBEsol": -5.789, "RPBE": -4.595}, {"member": "Ge", "note": "Its own record lists a doubt, and the adatom is only metastable on the surface. A rearranged structure has an adsorption energy of -6.53 eV in r²SCAN+rVV10.", "r²SCAN+rVV10": -4.331, "PBEsol": -5.406, "RPBE": -4.222}, {"member": "Zr", "r²SCAN+rVV10": -5.235, "PBEsol": -6.219, "RPBE": -5.061}, {"member": "Mo", "r²SCAN+rVV10": -5.217, "PBEsol": -6.196, "RPBE": -5.028}, {"member": "Ru", "r²SCAN+rVV10": -5.109, "PBEsol": -6.168, "RPBE": -4.924}, {"member": "Pd", "r²SCAN+rVV10": -5.107, "PBEsol": -6.141, "RPBE": -4.926}, {"member": "Ag", "r²SCAN+rVV10": -5.247, "PBEsol": -6.275, "RPBE": -5.066}, {"member": "In", "r²SCAN+rVV10": -4.793, "PBEsol": -5.863, "RPBE": -4.664}, {"member": "Sn", "r²SCAN+rVV10": -4.314, "PBEsol": -5.379, "RPBE": -4.209}, {"member": "Sb", "note": "Its own record lists a doubt, and the adatom is only metastable on the surface. A rearranged structure has an adsorption energy of -7.23 eV in r²SCAN+rVV10.", "r²SCAN+rVV10": -4.125, "PBEsol": -5.15, "RPBE": -4.006}, {"member": "Ta", "r²SCAN+rVV10": -5.297, "PBEsol": -6.273, "RPBE": -5.128}, {"member": "Ir", "r²SCAN+rVV10": -5.299, "PBEsol": -6.352, "RPBE": -5.077}, {"member": "Pt", "r²SCAN+rVV10": -5.235, "PBEsol": -6.313, "RPBE": -5.042}, {"member": "Au", "r²SCAN+rVV10": -5.153, "PBEsol": -6.206, "RPBE": -4.977}, {"member": "Pb", "note": "Its own record lists a doubt, and the adatom is only metastable on the surface. A rearranged structure has an adsorption energy of -7.07 eV in r²SCAN+rVV10.", "r²SCAN+rVV10": -4.309, "PBEsol": -5.364, "RPBE": -4.224}, {"member": "Bi", "note": "Its own record lists a doubt, and the adatom is only metastable on the surface. A rearranged structure has an adsorption energy of -7.64 eV in r²SCAN+rVV10.", "r²SCAN+rVV10": -4.022, "PBEsol": -5.11, "RPBE": -3.942}], "agreement": {"margin": 0.02, "all methods": {"on_each_member's_sign": {"agree": 27, "disagree": 0}, "on_each_pair's_order": {"agree": 297, "disagree": 27, "too_close_to_tell": 27}}, "PBEsol against r²SCAN+rVV10": {"on_each_member's_sign": {"agree": 27, "disagree": 0}, "on_each_pair's_order": {"agree": 304, "disagree": 21, "too_close_to_tell": 26}, "mean_difference": -1.07, "mean_absolute_difference_as_percent_of_the_mean_size": 21.4, "mean_absolute_difference_in_changes_between_members_as_percent_of_their_mean_size": 20.2}, "RPBE against r²SCAN+rVV10": {"on_each_member's_sign": {"agree": 27, "disagree": 0}, "on_each_pair's_order": {"agree": 310, "disagree": 15, "too_close_to_tell": 26}, "mean_difference": 0.149, "mean_absolute_difference_as_percent_of_the_mean_size": 3.0, "mean_absolute_difference_in_changes_between_members_as_percent_of_their_mean_size": 14.1}}}, {"quantity": "barrier for exchange with a surface atom, in eV", "methods_and_checks": ["Plane-wave PAW in the DFT code. Sites and paths were searched on a learned potential that was corrected to each member's first method, and were converged in every semilocal one, while any hybrid's values are single points. In an exchange the adatom takes a surface atom's place, and that atom becomes the adatom. On flat faces, mostly of metals, r²SCAN+rVV10's barriers have a median error of 26% against 87 measurements, which misses our mark of 20%. No strained, capped, alloyed or partly covered metal was among them."], "members": [{"member": "Mg", "r²SCAN+rVV10": 2.314, "PBEsol": 2.246, "RPBE": 2.173}, {"member": "Si", "r²SCAN+rVV10": 0.64, "PBEsol": 0.626, "RPBE": 0.557}, {"member": "Co", "PBEsol": 1.472, "r²SCAN+rVV10": 2.042, "RPBE": 1.687}, {"member": "Ni", "r²SCAN+rVV10": 1.588, "PBEsol": 1.424, "RPBE": 1.328}, {"member": "Cu", "r²SCAN+rVV10": 1.115, "PBEsol": 1.004, "RPBE": 0.98}, {"member": "Ge", "note": "Its own record lists a doubt, and the adatom is only metastable on the surface. A rearranged structure has an adsorption energy of -6.53 eV in r²SCAN+rVV10.", "r²SCAN+rVV10": 0.301}, {"member": "Pd", "r²SCAN+rVV10": 1.05, "PBEsol": 1.028, "RPBE": 0.891}, {"member": "Ag", "r²SCAN+rVV10": 1.666, "PBEsol": 1.726, "RPBE": 1.374}, {"member": "In", "r²SCAN+rVV10": 2.489, "PBEsol": 2.458, "RPBE": 2.208}, {"member": "Sn", "r²SCAN+rVV10": 2.025, "PBEsol": 2.104, "RPBE": 1.841}, {"member": "Pt", "r²SCAN+rVV10": 1.168, "PBEsol": 1.154, "RPBE": 0.939}, {"member": "Au", "r²SCAN+rVV10": 0.976, "PBEsol": 0.985, "RPBE": 0.866}, {"member": "Pb", "note": "Its own record lists a doubt, and the adatom is only metastable on the surface. A rearranged structure has an adsorption energy of -7.07 eV in r²SCAN+rVV10.", "r²SCAN+rVV10": 1.652, "PBEsol": 1.739, "RPBE": 1.487}], "agreement": {"margin": 0.02, "all methods": {"on_each_member's_sign": {"agree": 12, "disagree": 0}, "on_each_pair's_order": {"agree": 59, "disagree": 4, "too_close_to_tell": 3}}, "PBEsol against r²SCAN+rVV10": {"on_each_member's_sign": {"agree": 12, "disagree": 0}, "on_each_pair's_order": {"agree": 60, "disagree": 3, "too_close_to_tell": 3}, "mean_difference": -0.0632, "mean_absolute_difference_as_percent_of_the_mean_size": 6.6, "mean_absolute_difference_in_changes_between_members_as_percent_of_their_mean_size": 24.3}, "RPBE against r²SCAN+rVV10": {"on_each_member's_sign": {"agree": 12, "disagree": 0}, "on_each_pair's_order": {"agree": 63, "disagree": 1, "too_close_to_tell": 2}, "mean_difference": -0.199, "mean_absolute_difference_as_percent_of_the_mean_size": 12.8, "mean_absolute_difference_in_changes_between_members_as_percent_of_their_mean_size": 14.3}}}]}